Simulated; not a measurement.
{"series": "Mn through openings in monolayer GaS", "what_changes": "the opening", "about": "These values are gathered from the members' own records, and the series may have further members that aren't given here. A pair of members is compared in the methods that have both. The methods disagree on it if two put it in opposite orders, each by more than any stated margin, and it's otherwise too close to tell if one is within that margin. Signs are counted likewise. A percentage is null where the mean size is within the margin. Agreement between methods doesn't show that they're right.", "quantities": [{"quantity": "the barrier for one neutral atom to pass through, from where it lands on the upper face (0 where it falls into the opening; a low one can hide a deep trap, as it leaves out the energy to get away), in eV", "methods_and_checks": ["Plane-wave PAW DFT in our DFT code, on a neutral, free-standing sheet. r²SCAN+rVV10 (in TaS₂ and NbS₂, rev-vdW-DF2) relaxed the minima and paths, which the learned potential PET-MAD-S 1.6 proposed, and the other functionals are single points at its structures. The barriers are unchecked, as we found no measured one for a metal's passage through a known opening. Against related measurements, mostly on supported sheets or bulk crystals, r²SCAN+rVV10 missed two of our marks. Taking a top under the free atom's energy plus 0.3 eV as passable, it gave 4 of 5 reported outcomes (3 of them inferred with DFT's help), but not the only one that was blocked, Au at bilayer silica. For K on graphene it gave a binding 46% (0.46 eV) stronger, and a height just over 7% lower, than those on graphite, against marks of 25% and 7%. It met our marks on 6 bond lengths in graphene's holes (1.2% off on average; 4 are EXAFS fits of N-doped carbon powders) and on adatoms' sites and magnetism (5 of 6 right, but not Co's site). The search can miss a lower path or minimum. A second one, with other random starts and twice the effort, moved 5 of 58 random cases' barriers by over 0.1 eV: one down by 0.4 eV (53%), and four up by 8 to 14%. Another learned potential led DFT to a barrier over 0.1 eV lower in 2 of 27 (by 4 to 5%), and to such a deeper minimum in 1 of 28 (by 7% of its binding). Cells about twice as large moved 10 barriers by 0.05 eV on average (1.5% of their mean, but 45% of the smallest), and their binding energies by up to 7%, though the cases that depend most on the k-mesh weren't among them. In 4 cases VASP, on the same structures, differed by up to 0.02 eV in the barrier (at most 8%) and up to 0.13 eV in the binding energy (29% of that one)."], "members": [{"member": "no defect", "note": "A trap lies on the path, out of which the atom has to climb about 1.4 eV in r²SCAN+rVV10, more than the barrier from above. In r²SCAN+rVV10 the cell's moment is 5 μB at the upper landing and 3 at the top, so the barrier assumes that the spin changes freely on the way.", "r²SCAN+rVV10": 0.62, "HSE06+rVV10": 1.07, "rev-vdW-DF2": 0.17, "RPBE": 0.44}, {"member": "one S vacancy in the upper face", "note": "A trap lies on the path, out of which the atom has to climb about 2.5 eV in r²SCAN+rVV10, more than the barrier from above. On the way from below the atom meets a trap, out of which it has to climb about 1.8 eV in r²SCAN+rVV10, more than the barrier from that side. In r²SCAN+rVV10 the opening holds the atom 2.6 eV more tightly than the perfect sheet does, so getting away costs more than passing.", "r²SCAN+rVV10": 1.95, "HSE06+rVV10": 1.9, "rev-vdW-DF2": 1.71, "RPBE": 1.79}], "agreement": {"margin": 0.1, "all methods": {"on_each_member's_sign": {"agree": 2, "disagree": 0}, "on_each_pair's_order": {"agree": 1, "disagree": 0}}, "HSE06+rVV10 against r²SCAN+rVV10": {"on_each_member's_sign": {"agree": 2, "disagree": 0}, "on_each_pair's_order": {"agree": 1, "disagree": 0}, "mean_difference": 0.2, "mean_absolute_difference_as_percent_of_the_mean_size": 19.5, "mean_absolute_difference_in_changes_between_members_as_percent_of_their_mean_size": 37.6}, "rev-vdW-DF2 against r²SCAN+rVV10": {"on_each_member's_sign": {"agree": 2, "disagree": 0}, "on_each_pair's_order": {"agree": 1, "disagree": 0}, "mean_difference": -0.345, "mean_absolute_difference_as_percent_of_the_mean_size": 26.8, "mean_absolute_difference_in_changes_between_members_as_percent_of_their_mean_size": 15.8}, "RPBE against r²SCAN+rVV10": {"on_each_member's_sign": {"agree": 2, "disagree": 0}, "on_each_pair's_order": {"agree": 1, "disagree": 0}, "mean_difference": -0.17, "mean_absolute_difference_as_percent_of_the_mean_size": 13.2, "mean_absolute_difference_in_changes_between_members_as_percent_of_their_mean_size": 1.5}}}, {"quantity": "the atom's binding energy in the deepest minimum that was found at the opening with the sheet's atoms in their places, from the free atom (positive where it binds), in eV", "methods_and_checks": ["Plane-wave PAW DFT in our DFT code, on a neutral, free-standing sheet. r²SCAN+rVV10 (in TaS₂ and NbS₂, rev-vdW-DF2) relaxed the minima and paths, which the learned potential PET-MAD-S 1.6 proposed, and the other functionals are single points at its structures. The barriers are unchecked, as we found no measured one for a metal's passage through a known opening. Against related measurements, mostly on supported sheets or bulk crystals, r²SCAN+rVV10 missed two of our marks. Taking a top under the free atom's energy plus 0.3 eV as passable, it gave 4 of 5 reported outcomes (3 of them inferred with DFT's help), but not the only one that was blocked, Au at bilayer silica. For K on graphene it gave a binding 46% (0.46 eV) stronger, and a height just over 7% lower, than those on graphite, against marks of 25% and 7%. It met our marks on 6 bond lengths in graphene's holes (1.2% off on average; 4 are EXAFS fits of N-doped carbon powders) and on adatoms' sites and magnetism (5 of 6 right, but not Co's site). The search can miss a lower path or minimum. A second one, with other random starts and twice the effort, moved 5 of 58 random cases' barriers by over 0.1 eV: one down by 0.4 eV (53%), and four up by 8 to 14%. Another learned potential led DFT to a barrier over 0.1 eV lower in 2 of 27 (by 4 to 5%), and to such a deeper minimum in 1 of 28 (by 7% of its binding). Cells about twice as large moved 10 barriers by 0.05 eV on average (1.5% of their mean, but 45% of the smallest), and their binding energies by up to 7%, though the cases that depend most on the k-mesh weren't among them. In 4 cases VASP, on the same structures, differed by up to 0.02 eV in the barrier (at most 8%) and up to 0.13 eV in the binding energy (29% of that one)."], "members": [{"member": "no defect", "r²SCAN+rVV10": 1.08, "HSE06+rVV10": 0.22, "rev-vdW-DF2": 1.54, "RPBE": 1.05}, {"member": "one S vacancy in the upper face", "r²SCAN+rVV10": 2.89, "HSE06+rVV10": 2.02, "rev-vdW-DF2": 3.12, "RPBE": 2.54}], "agreement": {"margin": 0.1, "all methods": {"on_each_member's_sign": {"agree": 2, "disagree": 0}, "on_each_pair's_order": {"agree": 1, "disagree": 0}}, "HSE06+rVV10 against r²SCAN+rVV10": {"on_each_member's_sign": {"agree": 2, "disagree": 0}, "on_each_pair's_order": {"agree": 1, "disagree": 0}, "mean_difference": -0.865, "mean_absolute_difference_as_percent_of_the_mean_size": 43.6, "mean_absolute_difference_in_changes_between_members_as_percent_of_their_mean_size": 0.6}, "rev-vdW-DF2 against r²SCAN+rVV10": {"on_each_member's_sign": {"agree": 2, "disagree": 0}, "on_each_pair's_order": {"agree": 1, "disagree": 0}, "mean_difference": 0.345, "mean_absolute_difference_as_percent_of_the_mean_size": 17.4, "mean_absolute_difference_in_changes_between_members_as_percent_of_their_mean_size": 12.7}, "RPBE against r²SCAN+rVV10": {"on_each_member's_sign": {"agree": 2, "disagree": 0}, "on_each_pair's_order": {"agree": 1, "disagree": 0}, "mean_difference": -0.19, "mean_absolute_difference_as_percent_of_the_mean_size": 9.6, "mean_absolute_difference_in_changes_between_members_as_percent_of_their_mean_size": 17.7}}}]}